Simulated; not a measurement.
{"formula": "Ca5Mg2Al", "space_group": "Pbam", "property": "optical response and colour of a metal", "method": {"name": "r²SCAN", "program": "dft", "known_error": "In our tests on 21 metals, its reflectance near 633 nm missed the measured one by 4 percentage points in the median, but by 19 to 28 in copper, TiN and AuAl₂, and in an earlier test by 38 in VN."}, "notes": ["The spectrum is that of independent particles, without local fields or spin–orbit coupling. The free electrons' damping isn't calculated, but taken as 0.1 eV. The transitions between bands are smeared by 0.1 eV, and their lifetimes, which would smooth peaks and dips, are left out.", "A reflectance is a flat surface's at normal incidence, and the colour is that of its mirror reflection in daylight. They and ε are means over polarisations. The film is free-standing and has that mean ε, and the sunlight is AM1.5G. The sphere is far smaller than the wavelength, and a value for a range is a mean over photon energy.", "The lowest plasmon is taken as the first energy at which ε₁ rises through zero with an ε₂ under 2, or under 5 if that zero is sharp. The strongest peak of energy loss can lie far higher. Over 8 eV ε₁ often grazes zero, so the plasmon can be many eV wide, and another zero could have counted. Its energy hasn't been tested against measurement."], "structure": {"cell": {"a": 7.052, "b": 13.596, "c": 5.448}, "sites": [["Ca", "2a", 0, 0, 0], ["Ca", "4g", 0.1172, 0.2752, 0], ["Ca", "4h", 0.1628, 0.6031, 0.5], ["Mg", "4h", 0.149, 0.8665, 0.5], ["Al", "2c", 0, 0.5, 0]], "relaxed_in": "r²SCAN", "starting_structure": "a calculated one from the Alexandria database"}, "values": {"unscreened_plasma_energy_of_free_electrons_eV": 2.82, "least_unscreened_plasma_energy_over_polarisations_eV": 2.58, "polarisation_of_plasmon_and_onset": "along a", "lowest_plasmon_eV": 9.72, "interband_onset_eV": null, "reflectance_percent": {"450 nm": 59, "550 nm": 67, "633 nm": 67, "650 nm": 68}, "permittivity_at_633_nm": {"ε1": -8.4, "ε2": 8.0}, "interband_ε2": {"0.5 eV": 95, "0.75 eV": 56, "1 eV": 33, "1.25 eV": 17, "1.5 eV": 12, "2 eV": 7.9, "3 eV": 3.8, "5 eV": 2.8}, "plasmonic_quality_−ε1/ε2_at_633_nm": 1.1, "colour_CIELAB": {"L*": 85, "a*": -2, "b*": 7, "C*": 7}, "sunlight_absorbed_by_an_opaque_piece_percent": 29, "daylight_through_a_10_nm_film_percent": 47, "width_of_hyperbolic_range_eV": 0.0, "absorption_of_a_small_sphere_in_water_um2_per_um3": {"400 to 700 nm": 46, "700 to 1350 nm": 5.1}, "mean_interband_ε2_from_800_to_2500_nm": 38}, "ground_state": {"method": "r²SCAN", "program": "dft", "energy_above_hull_meV_per_atom": 55, "magnetic_order": "none"}, "notes_on_the_results": {"notes": ["The free electrons' plasma energy is 2.82 eV (3.0 along a, 2.6 along b and 2.9 along c). The plasmon is given for light polarised along a, where the crystal conducts best. With the transitions between bands, the lowest plasmon lies at 9.72 eV, where that polarisation's ε₁ rises through zero and ε₂, with the free electrons' part, is 0.22.", "Up to 8 eV, the mean ε₂ of the transitions between bands has a local peak of 3.2 at 5.2 eV. For light polarised along a, the ε₂ of the transitions between bands is already over 1 at 0.3 eV, the lowest energy that is looked at, so no onset is given. A clear window, in which it stays under 1 just above the plasmon, is looked for only where the plasmon lies under 5 eV.", "At 633 nm, by axis, ε is −6.3 + 9.7i along a, −10 + 5.9i along b and −8.6 + 8.3i along c. Depending on the polarisation, it reflects 59% along a, 76% along b and 67% along c, a contrast of 17 points.", "Between 0.5 and 5 eV, a small sphere of it in water absorbs with its most prominent peak at 4.16 eV, where its cross-section for each volume is 123 μm² per μm³ and ε is −2.1 + 2.4i. The sphere's plasmon needs ε₁ near −3.5 and a small ε₂."]}, "run_times": {"this_property": ["r²SCAN single point with independent-particle optics (16 atoms, 126 k-points, 63-point k-mesh for the optics, 265 bands, k·p interpolation between the k-points): 54 s on 16 vCPUs (AMD EPYC)."]}}